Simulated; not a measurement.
{"formula": "Rb3LaCe2Te6", "space_group": "C2/m", "property": "electric field gradients and quadrupole couplings", "method": {"name": "r²SCAN+rVV10", "program": "dft", "known_error": "In our tests on 74 crystals, none a known magnet or with a U, 83 quadrupole couplings lay typically 10% from the measured ones, but small ones can be far off, and in four salts with nearly degenerate d orbitals Fe's Mössbauer splittings were mostly 1.6 to 3 times too large."}, "notes": ["The gradients are for atoms at rest. Vzz is the tensor's principal value of largest size. A coupling is the size of eQVzz/h, for the isotope's tabulated quadrupole moment Q (Stone, IAEA, INDC(NDS)-0833, 2021). A site's number counts its element's sites in the structure's order.", "Spin–orbit coupling is left out, which can move the gradients at and beside Ce and Te. In our tests it moved some heavy elements' by next to nothing, and Bi's in Bi₂Se₃ by over half.", "The gradients are those of the magnetic state, whose order, uneven filling of the orbitals or slight distortion can give a site a gradient or an asymmetry that the structure's symmetry forbids. Where it makes a site's atoms differ, the largest is given. An NQR line leaves out the hyperfine field of that order, which would split it.", "The remaining notes are on the crystal's structure and ground state.", "r²SCAN leaves the 4f electron of trivalent Ce at the Fermi level, which can make an insulator a metal. A partly filled 4f shell has several states in r²SCAN, and a calculation can end in one that is up to 0.1 eV per atom above the lowest.", "r²SCAN+rVV10 can choose the wrong magnetic order, or give one to a crystal that really has none."], "caution": "Some of these results are doubtful; see the notes after them.", "values": {"sites": {"Rb1": {"Vzz_1e21_V_per_m2": -2.64, "asymmetry": 0.01, "isotope": "87Rb", "quadrupole_coupling_size_MHz": 8.53, "highest_NQR_line_MHz": 4.26}, "Rb2": {"Vzz_1e21_V_per_m2": -2.63, "asymmetry": 0.01, "isotope": "87Rb", "quadrupole_coupling_size_MHz": 8.5, "highest_NQR_line_MHz": 4.25}, "La": {"Vzz_1e21_V_per_m2": 2.2, "asymmetry": 0.01, "Vzz_axis": "at 57° to its shortest bond (to Te)", "isotope": "139La", "quadrupole_coupling_size_MHz": 10.9, "highest_NQR_line_MHz": 2.35}, "Ce": {"Vzz_1e21_V_per_m2": null}, "Te1": {"Vzz_1e21_V_per_m2": -0.49, "asymmetry": 0.87}, "Te2": {"Vzz_1e21_V_per_m2": -0.47, "asymmetry": 0.9}}}, "structure": {"cell": {"a": 8.115, "b": 14.056, "c": 8.835, "beta": 107.83}, "sites": [["Rb", "2a", 0, 0, 0], ["Rb", "4g", 0, 0.3339, 0], ["La", "2d", 0, 0.5, 0.5], ["Ce", "4h", 0, 0.1667, 0.5], ["Te", "4i", 0.2339, 0, 0.7086], ["Te", "8j", 0.2374, 0.3322, 0.7088]], "relaxed_in": "r²SCAN+rVV10", "starting_structure": "a calculated one from the Alexandria database"}, "ground_state": {"method": "r²SCAN+rVV10", "program": "dft", "energy_above_hull_meV_per_atom": 0, "magnetic_order": "antiferromagnetic"}, "notes_on_the_results": {"notes": ["In 10²¹ V/m², Vzz comes out as +1.42 (asymmetry 0.01) at Ce. That isn't given as a value, since the f shell may be partly filled, and this calculation can't be relied on for which of its orbitals are filled.", "Where the asymmetry is near 1, Vzz's sign and axis say little.", "The remaining notes are on the crystal's structure and ground state.", "Beside the open 4f shell of trivalent Ce, the gap in r²SCAN+rVV10 usually opens at the 4f levels, and one of this size was typically a third of HSE06's in our tests."]}, "run_times": {"this_property": ["r²SCAN+rVV10 single point with electric field gradients (12 atoms, 100 k-points, spin-polarised): 2.0 min on 16 vCPUs (Intel Xeon)."]}}